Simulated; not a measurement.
{"formula": "RhPd2Sb4", "space_group": "C2/m", "property": "relaxed structure and formation energy", "method": {"name": "r²SCAN", "program": "dft", "known_error": "On compounds other than oxides and halides in our tests, it missed measured formation enthalpies by 0.06 eV per atom and volumes by 1.6% on average. Its competing phases and elements may have used any of our builds. Put on one zero, their energies agreed within 0.13 meV per atom in nine of ten, but about one magnetic run in fifty ended in another state."}, "notes": ["A learned potential took the relaxation's first steps, and DFT finished it. No distortion of lower symmetry was looked for, except any that an order of spins or orbitals brings, so the crystal may be unstable against one.", "The values with spin–orbit coupling rest on a further run, with no atom moved. All the others leave it out.", "The hull is built from a list of measured and predicted phases of these elements, in the same method. Most of those were relaxed by a learned potential and then loosely by DFT, which in a few left the potential's cell as it was.", "In our tests the cohesive energies of 22 transition metals missed by 0.4 eV per atom on average, and a compound carries its elements' errors in proportion.", "The states at the Fermi level are averaged over about 0.1 eV.", "A label such as Sb1 counts that element's sites, in the structure's order.", "The formation energy is relative to fcc Rh, fcc Pd (ferromagnetic in r²SCAN, unlike the real metal; the moments lower that metal by about 10 meV per Pd atom) and rhombohedral Sb.", "Our list of phases has no other structure of this formula, so none was compared."], "structure": {"cell": {"a": 12.598, "b": 4.057, "c": 6.786, "beta": 119.71}, "sites": [["Rh", "2a", 0, 0, 0], ["Pd", "4i", 0.2647, 0, 0.2849], ["Sb", "4i", 0.106, 0, 0.4533], ["Sb", "4i", 0.3699, 0, 0.023]], "relaxed_in": "r²SCAN", "before_relaxation": {"source": "a calculated one from the Alexandria database", "space_group": "C2/m", "cell": {"a": 12.716, "b": 4.091, "c": 6.809, "beta": 119.82}, "sites": [["Rh", "2a", 0, 0, 0], ["Pd", "4i", 0.2638, 0, 0.2844], ["Sb", "4i", 0.1065, 0, 0.4545], ["Sb", "4i", 0.3705, 0, 0.025]]}}, "values": {"formation_energy_eV_per_atom": -0.412, "energy_above_hull_meV_per_atom": 50, "cohesive_energy_eV_per_atom": 3.81, "band_gap_eV": 0.0, "states_at_fermi_level_per_eV_per_atom": 0.37, "unenhanced_sommerfeld_coefficient_mJ_per_K2_per_mol_of_atoms": 0.86, "density_g_per_cm3": 8.85, "volume_Å3_per_atom": 21.52, "magnetic_order": "none", "formation_energy_with_spin_orbit_eV_per_atom": -0.406, "band_gap_with_spin_orbit_eV": 0.0, "states_at_fermi_level_with_spin_orbit_per_eV_per_atom": 0.37, "dimensions_of_bonding": 3, "is_polar": false, "nearest_neighbours_Å": {"Pd–Sb": 2.66, "Rh–Sb": 2.66}, "neighbours": {"Rh": "6 Sb (4 at 2.66 and 2 at 2.68 Å) and 2 Pd at 2.91 Å", "Pd": "6 Sb at 2.66 to 2.80 Å and 1 Rh at 2.91 Å", "Sb1": "3 Pd (2 at 2.66 and 1 at 2.75 Å), 1 Rh at 2.68 Å and 1 Sb at 3.04 Å", "Sb2": "2 Rh at 2.66 Å and 3 Pd (1 at 2.69 and 2 at 2.80 Å)"}, "shortest_distances_of_other_pairs_Å": {"Pd–Pd": 3.72}, "lowest_mixture_of_other_formulas": [{"formula": "PdSb", "space_group": "P6_3/mmc", "share_of_atoms": 0.571, "formation_energy_eV_per_atom": -0.429, "structure_is_from": "the Materials Project"}, {"formula": "RhSb2", "space_group": "P2_1/c", "share_of_atoms": 0.429, "formation_energy_eV_per_atom": -0.505, "structure_is_from": "the Materials Project"}], "energy_above_that_mixture_meV_per_atom": 50}, "notes_on_the_results": {"notes": ["No lower state came from starting with parallel or opposed spins."]}, "run_times": {"relaxation_and_ground_state": ["The learned potential PET-MAD, first guess at the structure, which DFT may not use (7 atoms): 10 s on 4 vCPUs (AMD EPYC).", "r²SCAN single point, 8 runs (7 atoms): from 11 s (72 k-points, spin-polarised) to 21 s (240 k-points, spin-polarised, light settings) on 4 vCPUs (AMD EPYC), summing to 2.1 min.", "r²SCAN single point, 5 runs: from 13 s (7 atoms, 648 k-points) to 21 s (14 atoms, 144 k-points, spin-polarised, light settings) on 16 vCPUs (AMD EPYC), summing to 86 s.", "r²SCAN relaxation (7 atoms, 270 k-points, 6 steps): 12 s on 16 vCPUs (AMD EPYC).", "r²SCAN single point with band energies (7 atoms, 300 k-points, bands at 414 k-points): 12 s on 16 vCPUs (AMD EPYC).", "r²SCAN single point with density of states (7 atoms, 135 k-points, 1,080-point k-mesh for the density of states): 9 s on 16 vCPUs (AMD EPYC).", "r²SCAN+SOC single point with density of states (7 atoms, 135 k-points, 1,080-point k-mesh for the density of states): 31 s on 16 vCPUs (AMD EPYC).", "Together these used 49 vCPU-minutes."]}}